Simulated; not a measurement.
{"formula": "CsRb4F5", "space_group": "C2/m", "property": "refractive index and optical absorption", "method": {"name": "r²SCAN by independent particles, moved to HSE06's gap, without excitons, local fields, phonons or spin–orbit coupling", "program": "dft", "known_error": "In our tests on 54 crystals with direct gaps over 1.2 eV, it missed the refractive index measured below the gap by 3% on average, while Abbe numbers were about a quarter too high, and absorption near the edge was often only half the measured."}, "notes": ["The onsets rest on HSE06's gap, which is too narrow in such halides, and leave out excitons, which lower a real edge and so take back part of that error. In our tests on five, that gap lay from 1.5 eV under the measured edge of absorption to 0.3 above it.", "The remaining notes are on the crystal's structure and ground state.", "The gap of a halide in r²SCAN is typically 25 to 35% too narrow, by our tests."], "structure": {"cell": {"a": 13.393, "b": 4.039, "c": 9.899, "beta": 119.49}, "sites": [["Cs", "2a", 0, 0, 0], ["Rb", "4i", 0.2008, 0, 0.7958], ["Rb", "4i", 0.4012, 0, 0.5979], ["F", "2c", 0, 0, 0.5], ["F", "4i", 0.2034, 0, 0.3097], ["F", "4i", 0.3931, 0, 0.1068]], "relaxed_in": "r²SCAN", "starting_structure": "a calculated one from the Alexandria database"}, "values": {"refractive_index_at_long_wavelengths": 1.45, "electronic_permittivity": 2.12, "refractive_index_at_589_nm": 1.46, "birefringence_at_long_wavelengths": 0.001, "birefringence_at_589_nm": 0.001, "abbe_number": 88, "onset_of_direct_absorption_at_1_per_μm_eV": 7.73, "onset_above_band_gap_eV": 0.22, "onset_of_direct_absorption_at_10_per_μm_eV": 8.61, "direct_absorption_at_589_nm_per_μm": 0, "efficiency_of_an_ideal_solar_cell_0.5_μm_thick_by_direct_absorption_percent": 0.0}, "ground_state": {"method": "r²SCAN", "program": "dft", "energy_above_hull_meV_per_atom": 5, "magnetic_order": "none"}, "notes_on_the_results": {"notes": ["Every transition is moved up by 1.25 eV, which makes the least direct gap 7.67 eV, as in HSE06. The band gap in HSE06 is 7.51 eV, and without phonons nothing is absorbed between the two.", "The transition across r²SCAN's least direct gap, at Γ, is weak: its Kane energy 2|p|²/m is 0.80 eV, as a mean over polarisations. The first transition at that point whose mean Kane energy is 1 eV or more lies 0.06 eV higher.", "The polarisations' onsets lie close together: their spread, from where one reaches 1 per μm to where all do, is 0.04 eV.", "Up to 15 eV, the mean ε₂, smoothed by 0.1 eV, has peaks of 1.4 at 11.1 eV, 1.4 at 12.1 eV, 1.3 at 13.1 eV and 2.4 at 14.5 eV."]}, "run_times": {"this_property": ["HSE06 single point with band energies (10 atoms, 24 k-points, bands at 1 k-point): 8 s on 16 vCPUs (AMD EPYC).", "r²SCAN single point with independent-particle optics (10 atoms, 81 k-points, 87 bands, k·p interpolation between the k-points): 43 s on 4 vCPUs (Intel Xeon).", "r²SCAN single point with independent-particle optics (10 atoms, 81 k-points, 1 k-point for the optics, 28 empty bands): 12 s on 4 vCPUs (AMD EPYC).", "Together these used 5.8 vCPU-minutes."]}}